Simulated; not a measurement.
{"formula": "Pb5I2F8", "space_group": "R3m", "property": "Bader charges", "method": {"name": "r²SCAN+rVV10, with Bader's analysis of the density", "program": "our DFT code", "known_error": "In our tests on over 100 crystals, our DFT code's and VASP's mean charges of an element differed by 0.01 e in the median, and by about 0.3 e at most, in perchlorates, where our DFT code's match a calculation with all the electrons."}, "notes": ["Sites are numbered by element in the order of the structure's list, and are given only where an element's atoms differ by 0.05 e or more.", "A Bader charge is not an oxidation state: in a salt it's usually smaller, and in an alloy it also counts how the atoms share the space.", "Our own script averages the atoms' charges, and gives any maximum of the density on a bond between two like atoms of a non-metal or metalloid to those atoms.", "The values leave out spin–orbit coupling.", "The remaining notes are on the crystal's structure and ground state.", "Without spin–orbit coupling, the gap in r²SCAN+rVV10 of a halide of Tl or Pb is typically about 10% too narrow.", "With spin–orbit coupling a gap in r²SCAN+rVV10 is usually too narrow, so it needn't be nearer the real one than the gap without."], "caution": "The crystal's structure or ground state is in some doubt; see the notes after the results.", "structure": {"cell": {"a": 4.266, "c": 56.711}, "sites": [["Pb", "3a", 0, 0, 0], ["Pb", "3a", 0, 0, 0.0868], ["Pb", "3a", 0, 0, 0.2721], ["Pb", "3a", 0, 0, 0.4694], ["Pb", "3a", 0, 0, 0.5562], ["I", "3a", 0, 0, 0.7072], ["I", "3a", 0, 0, 0.8431], ["F", "3a", 0, 0, 0.1287], ["F", "3a", 0, 0, 0.2283], ["F", "3a", 0, 0, 0.3233], ["F", "3a", 0, 0, 0.4242], ["F", "3a", 0, 0, 0.5985], ["F", "3a", 0, 0, 0.7753], ["F", "3a", 0, 0, 0.9096], ["F", "3a", 0, 0, 0.9601]], "relaxed_in": "r²SCAN+rVV10", "starting_structure": "a calculated one from the Materials Project"}, "values": {"mean_charges_e": {"Pb": 1.51, "I": -0.58, "F": -0.8}, "charges_of_unlike_sites_e": {"Pb1": 1.41, "Pb2": 1.52, "Pb3": 1.63, "Pb4": 1.45, "Pb5": 1.52}, "mean_basin_volumes_Å3": {"Pb": 21.2, "I": 42.5, "F": 13.3}}, "ground_state": {"method": "r²SCAN+rVV10", "program": "our DFT code", "energy_above_hull_meV_per_atom": 48, "magnetic_order": "none"}, "notes_on_the_results": {"notes": ["The remaining notes are on the crystal's structure and ground state.", "The crystal's strongest bonds, judged by their lengths, formed layers before its relaxation, and now form a three-dimensional network."]}, "run_times": {"this_property": ["Our DFT code, r²SCAN+rVV10 single point with Bader charges (15 atoms, 169 k-points): 37 s on 4 vCPUs (AMD EPYC)."]}}